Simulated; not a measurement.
{"material": "amorphous Hf₀.₉P₀.₁O₂.₀₅ on SiGe₃", "family": "amorphous insulators on silicon, germanium and other cubic channels", "design": {"channel": "SiGe3", "host": "Hf", "guest": "P", "share": 0.1, "nitrogen": 0}, "what": "one cell of amorphous Hf₀.₉P₀.₁O₂.₀₅", "formula": "Hf32O74P4", "method": "Quenched from the melt with the learned potential PET-MAD, which also gave the vibrations, and relaxed with its cell in r²SCAN (our DFT code). The gap with vibrations is from one snapshot, so its difference from the gap at rest is noisy. A gap is at Γ. It passes over one filled level for every 20 anions, and up to as many empty ones that are spread over fewer than ten atoms. The optical permittivity is from r²SCAN in VASP.", "check_against_measurements": {"summary": "This method failed its check, against internal photoemission from one group on 12 channels and photoemission from seven groups on silicon. Between channels, a change in the insulator's conduction edge over the channel's valence edge was 0.68 eV off (root mean square), where 0.5 was allowed and predicting no change gives 0.70. A change of insulator was 0.69 eV off for electrons, against 0.64, and 0.87 for holes, against 0.92. Without silica, both were about twice as far off as predicting no change. Against internal photoemission, the conduction edges of insulators other than silica lay 0.5 eV too low on silicon, on average, and 0.5 eV too high on germanium. Barriers for holes were 0.7 eV too high on average, and Al₂O₃'s and HfO₂'s on silicon 0.9 to 2.3 eV too high. Nine of the alloy channels weren't compared, SiGe among them. The channel's gap, which the barrier for electrons subtracts, is unchecked, as are the density, the permittivity and the bonds.", "properties": {}}, "caveats": ["By our own rule, a cell is partly crystallised if its cations' strongest Bragg peak is over half a perfect crystal's. Glassy ones have 0.15 to 0.4 of it, and some lie between.", "The hybrid's gaps of these glasses can miss those of real films by about 2 eV either way. Silica's is 9.9 eV against a measured 8.9 (Afanas'ev and Stesmans, 2000)."], "quench_ps": 13.8, "partly_crystallised": false, "density_g_cm3": 7.996, "optical_permittivity_zz": 3.788, "gap_ev": {"r2scan": 4.644, "hse06": 5.748, "dielectric_dependent_pbe0": 6.654, "dielectric_dependent_pbe0_with_vibrations": 6.31}, "cations": {"Hf": {"anions_around": 6.312, "median_bond_angstrom": 2.102}, "P": {"anions_around": 4.0, "median_bond_angstrom": 1.53}}, "largest_force_left_ev_angstrom": 0.026, "structure_from_learned_potential": {"lattice_angstrom": [[11.39, 0.0, 0.0], [0.0, 11.39, 0.0], [0.0, 0.0, 11.39]], "sites_fractional": [["Hf", 0.4152, 0.626, 0.1091], ["O", 0.4972, 0.754, 0.9953], ["O", 0.3581, 0.9968, 0.311], ["Hf", 0.6769, 0.5475, 0.2967], ["O", 0.2438, 0.2639, 0.0856], ["O", 0.9269, 0.9971, 0.566], ["O", 0.4057, 0.284, 0.8834], ["P", 0.9751, 0.6658, 0.6852], ["O", 0.6002, 0.6121, 0.6685], ["O", 0.9846, 0.0904, 0.3753], ["O", 0.1527, 0.6244, 0.4188], ["O", 0.7408, 0.2376, 0.2845], ["O", 0.2992, 0.0602, 0.0374], ["O", 0.2406, 0.8642, 0.882], ["O", 0.6556, 0.6493, 0.4493], ["Hf", 0.1714, 0.6638, 0.2531], ["O", 0.0302, 0.5548, 0.7372], ["O", 0.9654, 0.2808, 0.6306], ["Hf", 0.0528, 0.1148, 0.6445], ["Hf", 0.7809, 0.4709, 0.9018], ["O", 0.7227, 0.8296, 0.5561], ["Hf", 0.243, 0.2078, 0.9126], ["Hf", 0.6358, 0.8284, 0.1292], ["O", 0.1945, 0.4111, 0.6523], ["P", 0.9078, 0.9971, 0.4287], ["O", 0.6911, 0.9243, 0.9917], ["O", 0.212, 0.1563, 0.2732], ["O", 0.4645, 0.4519, 0.1592], ["O", 0.5797, 0.8374, 0.3135], ["Hf", 0.0596, 0.3815, 0.7706], ["Hf", 0.3794, 0.1346, 0.1928], ["O", 0.2351, 0.4153, 0.2574], ["O", 0.2163, 0.8314, 0.3701], ["O", 0.0884, 0.9764, 0.7585], ["Hf", 0.8066, 0.2715, 0.6982], ["Hf", 0.8181, 0.2854, 0.1412], ["O", 0.0803, 0.1346, 0.9673], ["P", 0.3036, 0.4793, 0.6195], ["O", 0.5963, 0.6507, 0.1749], ["O", 0.736, 0.909, 0.7729], ["O", 0.926, 0.93, 0.9647], ["Hf", 0.5356, 0.6334, 0.8403], ["Hf", 0.5514, 0.7727, 0.5958], ["O", 0.6005, 0.4307, 0.8488], ["O", 0.8658, 0.1055, 0.7532], ["Hf", 0.676, 0.294, 0.4346], ["Hf", 0.7484, 0.8107, 0.3815], ["Hf", 0.3894, 0.415, 0.3265], ["P", 0.2165, 0.936, 0.77], ["O", 0.697, 0.3783, 0.0347], ["Hf", 0.0882, 0.152, 0.1435], ["O", 0.8162, 0.753, 0.0688], ["O", 0.3667, 0.6368, 0.2904], ["Hf", 0.3722, 0.9014, 0.0023], ["Hf", 0.1764, 0.01, 0.3601], ["Hf", 0.6009, 0.0776, 0.9791], ["O", 0.1638, 0.068, 0.5247], ["Hf", 0.1519, 0.4258, 0.1063], ["O", 0.5134, 0.2037, 0.0764], ["O", 0.5594, 0.9648, 0.608], ["O", 0.8782, 0.6352, 0.596], ["O", 0.5102, 0.9736, 0.1161], ["O", 0.3349, 0.7999, 0.1488], ["O", 0.0013, 0.311, 0.1408], ["O", 0.0514, 0.5362, 0.2089], ["O", 0.2854, 0.6117, 0.6299], ["O", 0.7816, 0.4293, 0.4466], ["O", 0.4807, 0.9858, 0.8853], ["O", 0.2397, 0.5846, 0.0938], ["O", 0.9146, 0.1021, 0.1242], ["O", 0.4342, 0.2484, 0.3111], ["O", 0.4075, 0.7758, 0.4939], ["Hf", 0.516, 0.3736, 0.0072], ["O", 0.2623, 0.8761, 0.6601], ["O", 0.8043, 0.4646, 0.2046], ["O", 0.9119, 0.532, 0.9927], ["O", 0.8105, 0.4541, 0.7262], ["O", 0.7708, 0.9027, 0.2207], ["O", 0.0889, 0.978, 0.2006], ["O", 0.0649, 0.743, 0.6234], ["O", 0.2901, 0.0534, 0.7838], ["O", 0.7558, 0.1664, 0.9972], ["O", 0.5709, 0.4262, 0.3743], ["O", 0.0274, 0.7533, 0.1764], ["O", 0.6425, 0.3647, 0.6153], ["O", 0.1525, 0.379, 0.9193], ["O", 0.3482, 0.4428, 0.4988], ["O", 0.8133, 0.6707, 0.2958], ["Hf", 0.7328, 0.5345, 0.5819], ["Hf", 0.7437, 0.9957, 0.6258], ["O", 0.8971, 0.3095, 0.8642], ["O", 0.9357, 0.8739, 0.3794], ["O", 0.1367, 0.2167, 0.7626], ["O", 0.4389, 0.5356, 0.9546], ["Hf", 0.4659, 0.0551, 0.7208], ["O", 0.4313, 0.1997, 0.6362], ["Hf", 0.2166, 0.7374, 0.532], ["Hf", 0.4024, 0.823, 0.3217], ["Hf", 0.9058, 0.6108, 0.1499], ["Hf", 0.9323, 0.9029, 0.1451], ["O", 0.7723, 0.0036, 0.4245], ["O", 0.4027, 0.4596, 0.7101], ["O", 0.5991, 0.1599, 0.7971], ["O", 0.7063, 0.6443, 0.8873], ["Hf", 0.9095, 0.105, 0.9305], ["O", 0.482, 0.7745, 0.7533], ["O", 0.7326, 0.1726, 0.5661], ["Hf", 0.8043, 0.8082, 0.8935], ["Hf", 0.5092, 0.3215, 0.7291], ["O", 0.9239, 0.7354, 0.788]]}, "structure_after_r2scan": {"lattice_angstrom": [[11.087, -0.067, -0.259], [-0.067, 11.37, -0.005], [-0.259, -0.005, 11.571]], "sites_fractional": [["Hf", 0.4231, 0.62, 0.1126], ["O", 0.4859, 0.7668, 0.0282], ["O", 0.3835, 0.9954, 0.3286], ["Hf", 0.6971, 0.5374, 0.2965], ["O", 0.2391, 0.2766, 0.069], ["O", 0.9194, 0.0016, 0.5802], ["O", 0.4009, 0.2977, 0.8824], ["P", 0.9801, 0.6798, 0.685], ["O", 0.6018, 0.6076, 0.6501], ["O", 0.9984, 0.0909, 0.4078], ["O", 0.161, 0.6316, 0.413], ["O", 0.7316, 0.2393, 0.2782], ["O", 0.2866, 0.0519, 0.0857], ["O", 0.2151, 0.8794, 0.9019], ["O", 0.6883, 0.642, 0.4395], ["Hf", 0.1797, 0.6729, 0.2448], ["O", 0.0436, 0.5728, 0.7379], ["O", 0.9488, 0.2701, 0.6162], ["Hf", 0.0644, 0.1201, 0.6218], ["Hf", 0.7873, 0.4617, 0.8957], ["O", 0.7108, 0.8348, 0.5429], ["Hf", 0.2279, 0.2387, 0.8979], ["Hf", 0.6439, 0.8171, 0.1237], ["O", 0.187, 0.4185, 0.643], ["P", 0.9111, 0.995, 0.4437], ["O", 0.6826, 0.9187, 0.9833], ["O", 0.237, 0.1628, 0.2747], ["O", 0.4669, 0.4425, 0.1595], ["O", 0.589, 0.8265, 0.3004], ["Hf", 0.0389, 0.3936, 0.748], ["Hf", 0.4085, 0.1267, 0.209], ["O", 0.238, 0.4092, 0.2463], ["O", 0.2229, 0.8404, 0.3745], ["O", 0.081, 0.9862, 0.7463], ["Hf", 0.7923, 0.2637, 0.6863], ["Hf", 0.8228, 0.282, 0.1444], ["O", 0.0825, 0.1367, 0.9559], ["P", 0.3014, 0.4843, 0.6156], ["O", 0.6116, 0.6367, 0.1698], ["O", 0.7008, 0.8746, 0.7515], ["O", 0.916, 0.9333, 0.9517], ["Hf", 0.5309, 0.5953, 0.8143], ["Hf", 0.5553, 0.7808, 0.6208], ["O", 0.6061, 0.4153, 0.8425], ["O", 0.8209, 0.0969, 0.7569], ["Hf", 0.6473, 0.2826, 0.4189], ["Hf", 0.761, 0.8045, 0.3799], ["Hf", 0.3898, 0.4266, 0.3286], ["P", 0.2074, 0.9544, 0.7922], ["O", 0.7058, 0.3795, 0.0332], ["Hf", 0.1128, 0.1484, 0.1321], ["O", 0.8117, 0.7497, 0.0569], ["O", 0.3792, 0.623, 0.2936], ["Hf", 0.3592, 0.9035, 0.0253], ["Hf", 0.1945, 0.0194, 0.364], ["Hf", 0.5919, 0.0728, 0.9798], ["O", 0.1944, 0.0665, 0.5304], ["Hf", 0.1433, 0.4303, 0.0963], ["O", 0.5117, 0.2041, 0.0776], ["O", 0.5397, 0.9686, 0.6135], ["O", 0.8812, 0.6414, 0.595], ["O", 0.513, 0.9825, 0.124], ["O", 0.3205, 0.7955, 0.1703], ["O", 0.0096, 0.3052, 0.1378], ["O", 0.0584, 0.5423, 0.2069], ["O", 0.2877, 0.6168, 0.626], ["O", 0.7772, 0.4139, 0.446], ["O", 0.4576, 0.9778, 0.8965], ["O", 0.242, 0.5871, 0.09], ["O", 0.9271, 0.0996, 0.1125], ["O", 0.473, 0.2491, 0.3333], ["O", 0.4132, 0.7758, 0.5022], ["Hf", 0.5201, 0.3714, 0.0102], ["O", 0.2877, 0.9062, 0.6974], ["O", 0.8231, 0.4585, 0.2039], ["O", 0.9231, 0.5227, 0.9921], ["O", 0.8333, 0.4479, 0.7184], ["O", 0.7874, 0.8997, 0.2181], ["O", 0.0887, 0.9865, 0.2161], ["O", 0.0713, 0.7583, 0.6242], ["O", 0.2724, 0.0756, 0.82], ["O", 0.7507, 0.1644, 0.0019], ["O", 0.5702, 0.4446, 0.379], ["O", 0.0338, 0.7603, 0.1656], ["O", 0.6339, 0.3592, 0.6172], ["O", 0.1328, 0.3944, 0.9022], ["O", 0.3467, 0.4437, 0.5001], ["O", 0.828, 0.6715, 0.2854], ["Hf", 0.7372, 0.5268, 0.5713], ["Hf", 0.728, 0.9961, 0.6217], ["O", 0.8883, 0.2975, 0.8556], ["O", 0.9454, 0.8713, 0.4055], ["O", 0.1257, 0.2314, 0.7454], ["O", 0.4527, 0.5367, 0.9586], ["Hf", 0.4357, 0.0412, 0.7274], ["O", 0.3998, 0.1895, 0.6474], ["Hf", 0.2162, 0.743, 0.5263], ["Hf", 0.4139, 0.8196, 0.3326], ["Hf", 0.9094, 0.6132, 0.1425], ["Hf", 0.936, 0.9105, 0.1308], ["O", 0.7748, 0.0041, 0.419], ["O", 0.4046, 0.4627, 0.7111], ["O", 0.5755, 0.1515, 0.8053], ["O", 0.7061, 0.6295, 0.8746], ["Hf", 0.9028, 0.1131, 0.9237], ["O", 0.4808, 0.7517, 0.7692], ["O", 0.7039, 0.1649, 0.5564], ["Hf", 0.793, 0.8055, 0.8829], ["Hf", 0.5005, 0.3057, 0.7283], ["O", 0.9257, 0.7481, 0.7834]]}, "run_times": ["r²SCAN and HSE06 on the channel's crystal in our DFT code (8 atoms): 227 s on 16 vCPUs (AMD EPYC).", "melt, quench and vibrations of the glass with PET-MAD, 6 runs (110 atoms): 2,249 to 2,726 s each on 4 vCPUs (AMD EPYC).", "r²SCAN relaxation of the glass in our DFT code, 6 runs (110 atoms): 255 to 842 s each on 16 vCPUs (AMD EPYC).", "levels of the glass in our DFT code, once with HSE06 and twice with dielectric-dependent PBE0, 6 runs (110 atoms): 584 to 987 s each on 16 vCPUs (AMD EPYC, Intel Xeon).", "melt and quench of the insulator on the channel with PET-MAD, 10 runs (226 atoms): 733 to 3,907 s each on 16 vCPUs (AMD EPYC, Intel Xeon).", "r²SCAN relaxation of the stack in our DFT code, 10 runs (226 atoms): 285 to 1,036 s each on 16 vCPUs (AMD EPYC, Intel Xeon)."]}